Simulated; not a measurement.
{"conductor": "Rh (fcc)", "space_group": "Fm-3m (225)", "shape": "a free-standing (110) film", "atoms_in_the_bare_cut's_repeat": "Rh5", "nominal_thickness_nm_at_r²SCAN's_lattice": 0.67, "series": ["The (110) films of Rh (fcc)", "Conductors' bare films of about 0.7 nm in thickness"], "about": "The ballistic conductance counts the channels that are open along the current, with the atoms at rest. It's the most that this perfect periodic structure could pass, with ideal contacts, and isn't a resistivity: a real line conducts far less once it's longer than a mean free path, and roughness can scatter its surface's states most.", "method": "Plane-wave PAW DFT in VASP, in r²SCAN, PBEsol, RPBE and PBEsol+SOC, at 450 eV, with the datasets Rh_pv, about 15 Å of vacuum and no dipole correction. The structure is r²SCAN's, and in PBEsol and RPBE it's scaled evenly to that method's own bulk volume, without being relaxed again. PBEsol+SOC adds spin–orbit coupling to PBEsol's converged potential, without further self-consistency. The self-consistent run, which gives the work function, has a Gaussian smearing of 0.06 eV, and k-points that span 60 Å or more. In its fixed potential we took the bands and their slopes at 1828 k-points in r²SCAN, on a mesh that is 3 times as fine near the Fermi level. Our own script then continued each level linearly across its cell of that mesh, found the chemical potential at 300 K, and averaged the number of open channels over the electrons' energies. The bulk's values are calculated likewise, along the same direction. The nominal thickness is that of a layer that holds the conductor's atoms at the bulk's mean volume for an atom. The excess energy is at 0 K, over as much of the bulk crystal as its atoms make. 1 fΩ m² is 10⁻¹⁵ Ω m², and one quantum is 77.5 µS.", "structure_found_by": "It's a flat cut through the crystal. It keeps r²SCAN's bulk lattice along its plane, in the shortest repeat. PBEsol relaxed all its atoms, both as cut and from a shaken start with no symmetry. The shaken one ended no lower, to within 4 meV, so r²SCAN then relaxed the other. Longer repeats and other packings weren't searched, so it needn't be the lowest form, and a real film might reconstruct or break up. r²SCAN's relaxation has 0.1 eV of smearing, and k-points that span 40 Å or more. With those it also tried a start with parallel moments and one with mixed signs. The cell is 0.067 eV lower with moments, so it was relaxed again with them, and the other methods start from those. Each method's final run also started from larger moments, whose state is taken, with no further relaxation, if it's over 3 meV lower. Another magnetic order may be lower still.", "tests": "Our sums gave free electrons' exact conductance within 1% in one, two and three dimensions, but they can miscount at a node or a small gap, usually upwards, unless the mesh there is very fine. Several metals' bulk conductances are within about 1% of those that a second code, our DFT code, gave by another method, and CoSi's and CuAl2's within 3%. A finer mesh moved most tested bulks' by at most about 1%. In seven films, of Cu, Ru, Mo, NiAl, MoP, CoSi and NbAs, a cutoff of 600 eV, 5 Å more vacuum, denser k-points or a finer mesh for the bands moved r²SCAN's conductance by at most 1.1%, its excess energy by 0.4% and its work function by 0.03 eV (0.7%). ", "lab_check": "The conductance hasn't been checked against measurements. The work functions missed our check, on 24 clean faces of ten elements, in films of 1.5 nm or more, against Derry, Kern and Worth's recommended values (as arXiv:1902.07811 quotes them). On average r²SCAN's were 0.28 eV (5.9%) off, PBEsol's 0.20 eV (4.2%) and RPBE's 0.41 eV (8.7%), mostly too low, where our mark was 5%. Their changes between faces were 38 to 43% off, against a mark of 35%, though about 89% had the right sign.", "doubts": ["Some of these results are doubtful; see the notes after them."], "results": {"r²SCAN": {"ballistic_conductance_along": {"[1-10]": {"in_quanta_of_2e2_over_h_per_nm_of_width": 13.1, "per_area_of_the_cross_section_per_fOhm_m2": 1.51, "the_bulk's_per_fOhm_m2": 2.31, "over_the_bulk's": 0.652, "quanta_with_the_chemical_potential_shifted_by_eV": {"-0.2": 15.4, "-0.1": 14.4, "+0.1": 13.3, "+0.2": 14.6}, "percent_in_the_up_spin": 55, "conductivity_over_the_bulk's_if_all_states_had_one_lifetime": 0.578}, "[001]": {"in_quanta_of_2e2_over_h_per_nm_of_width": 13.1, "per_area_of_the_cross_section_per_fOhm_m2": 1.51, "the_bulk's_per_fOhm_m2": 2.38, "over_the_bulk's": 0.634, "quanta_with_the_chemical_potential_shifted_by_eV": {"-0.2": 14.5, "-0.1": 13.8, "+0.1": 13.3, "+0.2": 14.2}, "percent_in_the_up_spin": 54, "conductivity_over_the_bulk's_if_all_states_had_one_lifetime": 0.488}}, "density_of_states_at_the_chemical_potential_per_eV_and_atom_of_the_conductor": 1.23, "the_bulk's_density_of_states": 1.23, "work_function_eV": 4.39, "excess_energy_eV_per_atom": 0.65, "excess_energy_per_nominal_surface_J_m2": 2.54, "moments_in_the_atoms'_spheres_muB": {"least": 0.06, "most": 0.71, "sum": 2.54}}, "PBEsol": {"lengths_scaled_by": 0.9935, "ballistic_conductance_along": {"[1-10]": {"in_quanta_of_2e2_over_h_per_nm_of_width": 15.8, "per_area_of_the_cross_section_per_fOhm_m2": 1.83, "the_bulk's_per_fOhm_m2": 2.33, "over_the_bulk's": 0.786, "quanta_with_the_chemical_potential_shifted_by_eV": {"-0.2": 13.4, "-0.1": 15.6, "+0.1": 14.4, "+0.2": 15.7}, "conductivity_over_the_bulk's_if_all_states_had_one_lifetime": 0.559}, "[001]": {"in_quanta_of_2e2_over_h_per_nm_of_width": 13.5, "per_area_of_the_cross_section_per_fOhm_m2": 1.56, "the_bulk's_per_fOhm_m2": 2.39, "over_the_bulk's": 0.652, "quanta_with_the_chemical_potential_shifted_by_eV": {"-0.2": 12.8, "-0.1": 14.0, "+0.1": 13.3, "+0.2": 15.3}, "conductivity_over_the_bulk's_if_all_states_had_one_lifetime": 0.332}}, "density_of_states_at_the_chemical_potential_per_eV_and_atom_of_the_conductor": 2.05, "the_bulk's_density_of_states": 1.24, "work_function_eV": 4.65, "excess_energy_eV_per_atom": 0.717, "excess_energy_per_nominal_surface_J_m2": 2.84, "moments_in_the_atoms'_spheres_muB": "none"}, "RPBE": {"lengths_scaled_by": 1.0128, "ballistic_conductance_along": {"[1-10]": {"in_quanta_of_2e2_over_h_per_nm_of_width": 14.8, "per_area_of_the_cross_section_per_fOhm_m2": 1.69, "the_bulk's_per_fOhm_m2": 2.26, "over_the_bulk's": 0.747, "quanta_with_the_chemical_potential_shifted_by_eV": {"-0.2": 14.0, "-0.1": 14.4, "+0.1": 15.3, "+0.2": 15.6}, "percent_in_the_up_spin": 49, "conductivity_over_the_bulk's_if_all_states_had_one_lifetime": 0.567}, "[001]": {"in_quanta_of_2e2_over_h_per_nm_of_width": 13.3, "per_area_of_the_cross_section_per_fOhm_m2": 1.52, "the_bulk's_per_fOhm_m2": 2.33, "over_the_bulk's": 0.651, "quanta_with_the_chemical_potential_shifted_by_eV": {"-0.2": 12.9, "-0.1": 12.9, "+0.1": 13.9, "+0.2": 15.1}, "percent_in_the_up_spin": 51, "conductivity_over_the_bulk's_if_all_states_had_one_lifetime": 0.375}}, "density_of_states_at_the_chemical_potential_per_eV_and_atom_of_the_conductor": 2.04, "the_bulk's_density_of_states": 1.38, "work_function_eV": 4.36, "excess_energy_eV_per_atom": 0.553, "excess_energy_per_nominal_surface_J_m2": 2.11, "moments_in_the_atoms'_spheres_muB": {"least": 0.02, "most": 0.2, "sum": 0.74}}, "PBEsol+SOC": {"lengths_scaled_by": 0.9935, "ballistic_conductance_along": {"[1-10]": {"in_quanta_of_2e2_over_h_per_nm_of_width": 14.8, "per_area_of_the_cross_section_per_fOhm_m2": 1.72, "the_bulk's_per_fOhm_m2": 2.28, "over_the_bulk's": 0.753, "quanta_with_the_chemical_potential_shifted_by_eV": {"-0.2": 12.6, "-0.1": 14.9, "+0.1": 13.6, "+0.2": 14.9}, "conductivity_over_the_bulk's_if_all_states_had_one_lifetime": 0.506}, "[001]": {"in_quanta_of_2e2_over_h_per_nm_of_width": 12.0, "per_area_of_the_cross_section_per_fOhm_m2": 1.39, "the_bulk's_per_fOhm_m2": 2.35, "over_the_bulk's": 0.592, "quanta_with_the_chemical_potential_shifted_by_eV": {"-0.2": 11.8, "-0.1": 12.5, "+0.1": 11.8, "+0.2": 13.6}, "conductivity_over_the_bulk's_if_all_states_had_one_lifetime": 0.288}}, "density_of_states_at_the_chemical_potential_per_eV_and_atom_of_the_conductor": 2.03, "the_bulk's_density_of_states": 1.24}}, "agreement_on_the_conductance_per_area": {"[1-10]": {"range_across_methods_as_percent_of_their_mean": 19, "it_is": "below the bulk's in every method"}, "[001]": {"range_across_methods_as_percent_of_their_mean": 12, "it_is": "below the bulk's in every method"}}, "inside_the_film": {"about": "In r²SCAN. The shares of the conductance along [1-10] weigh each state by its projections on the atoms' spheres, which favour d orbitals.", "layers": 5, "spacings_of_the_top_layers_in_the_bulk_and_here_A": [[1.345, 1.169], [1.345, 1.401], [1.345, 1.401]], "percent_of_the_conductance_by_layer_from_the_top": [["Rh", 19.7], ["Rh", 21.5], ["Rh", 17.5], ["Rh", 21.5], ["Rh", 19.7]]}, "structure_in_r²SCAN": {"repeat_A": [[2.6902, 0.0, 0.0], [0.0, 3.8045, 0.0]], "currents'_directions": {"[1-10]": [1.0, 0.0, 0.0], "[001]": [0.0, 1.0, 0.0]}, "atoms_A": [["Rh", 0.0, 0.0, 7.63], ["Rh", 1.345, 1.902, 8.799], ["Rh", 0.0, 0.0, 10.2], ["Rh", 1.345, 1.902, 11.601], ["Rh", 0.0, 0.0, 12.77]], "their_moments_muB": [0.68, 0.49, 0.03, 0.49, 0.68]}, "notes_on_the_results": {"doubts": ["It has moments in r²SCAN, unlike the bulk in these runs. r²SCAN tends to overestimate a metal's moments, so they may be too large or spurious.", "The methods differ by over half on the largest moment, which is part of their spread."]}, "run_times": ["r²SCAN relaxation of a bulk crystal, in VASP, 2 runs (1 atoms): 15 to 30 s each on 16 vCPUs (AMD EPYC).", "r²SCAN bands of a bulk crystal, in VASP (1 atoms): 231 s on 16 vCPUs (Intel Xeon).", "PBEsol relaxation of a bulk crystal, in VASP, 2 runs (1 atoms): 5 to 12 s each on 16 vCPUs (AMD EPYC).", "PBEsol bands of a bulk crystal, in VASP (1 atoms): 99 s on 16 vCPUs (AMD EPYC).", "RPBE relaxation of a bulk crystal, in VASP, 2 runs (1 atoms): 14 to 16 s each on 16 vCPUs (AMD EPYC).", "RPBE bands of a bulk crystal, in VASP (1 atoms): 103 s on 16 vCPUs (AMD EPYC).", "PBEsol bands with spin–orbit coupling of a bulk crystal, in VASP (1 atoms): 323 s on 16 vCPUs (AMD EPYC).", "PBEsol relaxation of a film, in VASP, 2 runs (5 atoms): 56 to 105 s each on 16 vCPUs (AMD EPYC, Intel Xeon).", "r²SCAN relaxation of a film, in VASP, 2 runs (5 atoms): 395 to 419 s each on 16 vCPUs (AMD EPYC, Intel Xeon).", "r²SCAN single point of a film, in VASP, 3 runs (5 atoms): 353 to 812 s each on 16 vCPUs (AMD EPYC).", "r²SCAN bands of a film, in VASP (5 atoms): 6,009 s on 16 vCPUs (Intel Xeon).", "r²SCAN single point of a bulk crystal, in VASP (1 atoms): 80 s on 16 vCPUs (AMD EPYC).", "PBEsol bands of a film, in VASP (5 atoms): 3,235 s on 16 vCPUs (AMD EPYC).", "PBEsol single point of a film, in VASP (5 atoms): 200 s on 16 vCPUs (AMD EPYC).", "PBEsol single point of a bulk crystal, in VASP (1 atoms): 42 s on 16 vCPUs (Intel Xeon).", "RPBE bands of a film, in VASP (5 atoms): 2,378 s on 16 vCPUs (Intel Xeon).", "RPBE single point of a film, in VASP (5 atoms): 259 s on 16 vCPUs (Intel Xeon).", "RPBE single point of a bulk crystal, in VASP (1 atoms): 30 s on 16 vCPUs (AMD EPYC).", "PBEsol bands with spin–orbit coupling of a film, in VASP (5 atoms): 5,836 s on 16 vCPUs (AMD EPYC)."]}